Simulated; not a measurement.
{"formula": "Lu2Zr2O7", "space_group": "C2/m", "property": "Seebeck coefficient against doping and temperature", "of": {"carriers": "electrons"}, "method": {"name": "Boltzmann equation at a constant relaxation time, on HSE06's bands with spin–orbit coupling, as our own script fitted them to its levels and r²SCAN's", "program": "The DFT code and BoltzTraP2 26.3.1", "known_error": "In our only tests with gaps over 1 eV in r²SCAN, on three oxides and TiCoSb, whose gaps reach 2.2 eV, it fell short of all 14 measured coefficients, typically by a third."}, "notes": ["BoltzTraP2 interpolated the bands from 185 k-points that symmetry leaves distinct, and misses further points near the edges by about 2 meV.", "Each mass is that of one parabolic band with as many electrons and the same conductivity or Seebeck coefficient.", "The values without an axis are for grains of all orientations side by side. In so low a symmetry the axes are the conductivity's principal ones, which are found anew at each doping and temperature.", "While one sign of carrier conducts, the coefficient depends on how the relaxation time changes with energy, and not on its length. The second set of values has scattering in proportion to the density of states, which in doped crystals missed measurements by more, nearly always falling short, and sometimes had the wrong sign.", "The highest power factor is sought among the dopings of 10¹⁷ to 10²¹ per cm³ that give the coefficient the carriers' own sign, and leave the Fermi level within 0.5 eV of the gap.", "Doping only moves the Fermi level in the static crystal's bands, which is crude at 10²¹ per cm³. Phonon drag and polarons are left out, and whether the crystal can be so doped or so heated isn't calculated.", "The remaining notes are on the crystal's structure and ground state.", "The gap in r²SCAN is typically 20 to 30% too narrow, by our tests."], "caution": "Some of these results are doubtful; see the notes after them.", "values": {"net_doping_per_cm3": [1e+18, 1e+19, 1e+20, 1e+21], "seebeck_coefficient_microvolt_per_K": {"300 K": [-402, -212, -68, null], "600 K": [-492, -297, -123, null], "900 K": [-545, -348, -164, null]}, "seebeck_coefficient_with_scattering_by_density_of_states_microvolt_per_K": {"300 K": [-352, -168, -44, null], "600 K": [-443, -249, -85, null], "900 K": [-494, -297, -117, null]}, "seebeck_coefficient_by_axis_microvolt_per_K": {"best conducting": {"300 K": [-403, -213, -70, null], "600 K": [-495, -299, -125, null], "900 K": [-547, -350, -164, null]}, "second": {"300 K": [-402, -212, -67, null], "600 K": [-492, -297, -124, null], "900 K": [-550, -353, -172, null]}, "third": {"300 K": [-401, -211, -66, null], "600 K": [-490, -294, -118, null], "900 K": [-538, -342, -155, null]}}, "conductivity_over_relaxation_time_1e18_per_ohm_m_s": {"300 K": [0.056, 0.56, 5.4, null], "600 K": [0.055, 0.55, 5.3, null], "900 K": [0.052, 0.52, 5.0, null]}, "conductivity_over_relaxation_time_by_axis_1e18_per_ohm_m_s": {"best conducting": {"300 K": [0.061, 0.61, 6.0, null], "600 K": [0.06, 0.6, 5.9, null], "900 K": [0.058, 0.58, 5.6, null]}, "second": {"300 K": [0.055, 0.55, 5.3, null], "600 K": [0.054, 0.53, 5.2, null], "900 K": [0.052, 0.52, 5.0, null]}, "third": {"300 K": [0.052, 0.52, 4.9, null], "600 K": [0.05, 0.5, 4.7, null], "900 K": [0.047, 0.47, 4.4, null]}}, "fermi_level_above_the_conduction_band_bottom_eV": {"300 K": [-0.06, 0.01, 0.15, null], "600 K": [-0.17, -0.04, 0.14, null], "900 K": [-0.3, -0.12, 0.11, null]}, "conductivity_mass_in_electron_masses": {"300 K": [0.5, 0.5, 0.52, null], "600 K": [0.52, 0.52, 0.54, null], "900 K": [0.54, 0.54, 0.56, null]}, "seebeck_mass_in_electron_masses": {"300 K": [0.49, 0.49, 0.5, null], "600 K": [0.5, 0.5, 0.5, null], "900 K": [0.5, 0.5, 0.5, null]}, "highest_power_factor_over_relaxation_time_1e10_W_per_m_K2_s": {"300 K": 2.9, "600 K": 8.0, "900 K": 14}, "doping_at_that_power_factor_per_cm3": {"300 K": 3e+19, "600 K": 8e+19, "900 K": 1e+20}, "seebeck_coefficient_at_that_power_factor_microvolt_per_K": {"300 K": -129, "600 K": -138, "900 K": -146}, "gap_of_these_bands_eV": 5.81}, "structure": {"cell": {"a": 6.856, "b": 9.274, "c": 5.538, "beta": 100}, "sites": [["Lu", "4g", 0, 0.3102, 0], ["Zr", "4i", 0.2572, 0, 0.3993], ["O", "2c", 0, 0, 0.5], ["O", "4i", 0.4422, 0, 0.7356], ["O", "8j", 0.2323, 0.1775, 0.1991]], "relaxed_in": "r²SCAN", "starting_structure": "a calculated one from the Alexandria database"}, "ground_state": {"method": "r²SCAN", "program": "dft", "energy_above_hull_meV_per_atom": 133, "magnetic_order": "none"}, "notes_on_the_results": {"notes": ["The bands are r²SCAN's, corrected by a fit to HSE06's own levels at 64 k-points. Near the edges the fit misses a point that is left out of it by about 21 meV, on average.", "The bands have a gap of 5.81 eV, against a gap of 4.53 eV in r²SCAN with spin–orbit coupling.", "Within 0.3 eV of their bottom, the conduction bands have minima at Γ (one valley). Near the valence band's top the fit misses one of HSE06's own levels by 56 meV.", "A null Seebeck coefficient at one doping is where the Fermi level would lie over 0.5 eV beyond the gap, which wasn't calculated.", "The remaining notes are on the crystal's structure and ground state.", "Another structure of this formula, one built by analogy with a form of Gd₂Zr₂O₇, in space group Fd-3m, lies 26 meV per atom below the crystal."]}, "run_times": {"this_property": ["r²SCAN+SOC single point with band energies, 5 runs (11 atoms, 60 k-points): from 10 s (bands at 14 k-points) to 25 s (bands at 48 k-points) on 16 vCPUs (AMD EPYC), summing to 93 s.", "Gaussian-process model of a hybrid's correction to the bands, 5 runs: 1 to 3 s each on 4 vCPUs (AMD EPYC), summing to 10 s.", "HSE06+SOC single point with band energies, 4 runs (11 atoms, 3×3×3 k-mesh, light settings): from 64 s (bands at 12 k-points) to 85 s (bands at 18 k-points) on 16 vCPUs (AMD EPYC), summing to 4.8 min.", "BoltzTraP2, band interpolation and Boltzmann transport (11 atoms, 12 bands, 185 irreducible k-points): 8 s on 4 vCPUs (AMD EPYC).", "BoltzTraP2, band interpolation and search for valleys (11 atoms, 12 bands, 185 irreducible k-points): 3 s on 4 vCPUs (AMD EPYC).", "Together these used 1.7 vCPU-hours."]}}